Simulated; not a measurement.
{"formula": "Pt2Se3", "space_group": "R-3m", "property": "Raman spectrum", "method": {"name": "harmonic modes at Γ, from force constants by displacements in r²SCAN+rVV10", "program": "The DFT code, with our own scripts for the modes and their symmetries", "known_error": "In our tests on 8 metals, half of 23 measured Raman lines were met within 2.1%, but three were 13 to 15% off."}, "notes": ["Only a few kinds of bond are examined in naming a mode's motion, so it may also stretch others.", "The lines' areas aren't calculated.", "The k-points can move a metal's low modes far: in our tests a denser mesh raised one by half in one metal, and made a large imaginary one real in another.", "The values leave out spin–orbit coupling."], "caution": "Some of these results are doubtful; see the notes after them.", "values": {"lines_allowed_by_symmetry": 10, "strongest_line_cm-1": null, "strongest_line_percent_of_area": null, "strongest_line_efficiency_1e-9_per_cm_per_sr": null, "total_efficiency_1e-9_per_cm_per_sr": null, "lines": [{"frequency_cm-1": 29, "symmetry": "Eg", "kinetic_energy_and_motion": "Pt 58%, Se 42%"}, {"frequency_cm-1": 35, "symmetry": "A1g", "kinetic_energy_and_motion": "Pt 59%, Se 41%"}, {"frequency_cm-1": 110, "symmetry": "Eg", "kinetic_energy_and_motion": "Pt 59%, Se 41%"}, {"frequency_cm-1": 133, "symmetry": "A1g", "kinetic_energy_and_motion": "Pt 63%, Se 37%"}, {"frequency_cm-1": 172, "symmetry": "Eg", "kinetic_energy_and_motion": "Se 100%"}, {"frequency_cm-1": 206, "symmetry": "A1g", "kinetic_energy_and_motion": "Se 98%"}, {"frequency_cm-1": 211, "symmetry": "Eg", "kinetic_energy_and_motion": "Se 59%, Pt 41%; stretches Pt–Se"}, {"frequency_cm-1": 212, "symmetry": "A1g", "kinetic_energy_and_motion": "Se 65%, Pt 35%"}, {"frequency_cm-1": 226, "symmetry": "Eg", "kinetic_energy_and_motion": "Se 59%, Pt 41%; stretches Pt–Se"}, {"frequency_cm-1": 229, "symmetry": "A1g", "kinetic_energy_and_motion": "Se 59%, Pt 41%; stretches Pt–Se"}], "optical_modes_by_where_symmetry_allows_them": {"Raman": "5A1g + 5Eg", "infrared": "4A2u + 4Eu"}}, "structure": {"cell": {"a": 3.74, "c": 50.134}, "sites": [["Pt", "6c", 0, 0, 0.0517], ["Pt", "6c", 0, 0, 0.1508], ["Se", "6c", 0, 0, 0.2558], ["Se", "6c", 0, 0, 0.3594], ["Se", "6c", 0, 0, 0.4615]], "relaxed_in": "r²SCAN+rVV10", "starting_structure": "a calculated one, made by putting other elements into a structure from the Materials Project or the Crystallography Open Database and relaxing it with the learned potential PET-OMat"}, "ground_state": {"method": "r²SCAN+rVV10", "program": "dft", "energy_above_hull_meV_per_atom": 16, "magnetic_order": "none"}, "notes_on_the_results": {"notes": ["In r²SCAN+rVV10 the crystal has no gap, so any laser would be in resonance.", "A separate calculation of its harmonic spectrum, by frozen waves, found no imaginary mode at its own wavevectors."]}, "run_times": {"this_property": ["r²SCAN+rVV10 finite-difference Γ-point phonons with their ground state (10 atoms, 484 k-points): 5.4 min on 16 vCPUs (AMD EPYC)."]}}